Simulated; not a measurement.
{"step": "Ir(CH2CH)(C2H4)(acac)* → Ir(CH2CH)(C2H4)* + acac*", "abbreviations": {"acac": "acetylacetonate, C5H7O2"}, "face": "Ir(100)", "about": "Part of a network of reactions for the thermal atomic layer deposition of Ir on itself. The slab was cut from the crystal at rev-vdW-DF2's lattice (a = 3.859 Å), and is 7.7 Å thick, with its lowest 60% of atoms held. In rev-vdW-DF2 its surface energy is 22% above that of the lowest face that was tried, (111). In rev-vdW-DF2's tests of this slab with Cl, CO and an adatom, a finer k-mesh than the energies' moved an energy of adsorption by up to 0.009 eV (0.5%), a wider cell (where the site was the same) by 0.02 eV (0.9%), and more held layers by 0.06 eV (3.3%), where the percentages are of those energies' mean size. This face is as it was cut. A real clean Ir(100) takes on a denser, nearly hexagonal top layer, which many adsorbates undo, and which wasn't calculated.", "method": "Plane-wave PAW DFT in our DFT code. rev-vdW-DF2 made the structures and vibrations, from starts that learned potentials proposed, and r²SCAN+rVV10, optB88-vdW and RPBE are single points on those structures. optB88-vdW is close kin to rev-vdW-DF2, so their agreement shows little, and RPBE has no dispersion, so it binds large fragments too weakly. A star marks what is adsorbed. Each fragment is alone in its cell on a clean face, where a film that grows is crowded and rough. Energies are electronic, with no zero-point energy unless they say so. The slab is Ir125, with its lowest 75 atoms held, in a cell of 1.86 nm² by 25 Å, with a dipole correction. Its k-mesh is 2×2 shifted for structures and 3×3 shifted for energies, which are extrapolated from a Gaussian smearing of 0.2 eV. Each energy had a search for lower electronic states. rev-vdW-DF2's also tested for a magnet, and the other methods have spin only where it found one. Wavenumbers are with the slab held still, so by the reduced mass the stretch of a bond to one of its atoms is too low, by up to about half where that atom is much the lighter. Reactants and products are each at their lowest found, and apart, from runs that aren't among those timed here. Atoms count as bonded within 1.22 times the sum of their covalent radii plus 0.1 Å, and hollows of different stacking aren't told apart.", "search": "The learned potential PET-MAD began 32 scans, and refined the lowest, which it also tried at 24 other places. Another learned potential climbed from 32 copies of the lowest tops. DFT tried 4 of the lowest paths, and a lower one may exist. Moves between sites and conformers are taken to be faster than the step. One calculator jumped between all these structures, which is the likely cause of any warning on its trajectory's energy.", "known_errors": ["Against 15 barriers of small molecules on Ru, Rh, Ir and NiAl, derived from measurements (three are those of functionals that match molecular beams, one of them RPBE), the mean absolute error was 0.41 eV (46% of the mean size) in rev-vdW-DF2, 0.50 (55%) in r²SCAN+rVV10, 0.35 (39%) in optB88-vdW and 0.16 (18%) in RPBE. On average rev-vdW-DF2 put the 7 from the gas 0.56 eV (77%) too low, the 5 splittings on the surface 0.29 eV (31%) too low and the 3 recombinations 0.28 eV (22%) too high. In rev-vdW-DF2, 29 differences between them of over 0.2 eV (0.87 on average) were 58% off, and 86% had the right sign. So rev-vdW-DF2 missed our pass mark (0.2 eV and 25%, with differences under 50% off and 85% right in sign). RPBE met it. Trends between faces are barely tested. No measured case had a halogen, a precursor or a large ligand, or was on Mo or a silicide.", "In all 26 whole reactions that were checked against tabulated enthalpies (of metal halides, carbonyls and RuO₄), all four methods put the way from the gaseous precursor to the film too far uphill, by a mean 1.6 to 1.9 eV a molecule (47% to 57% of the mean size). Their spread doesn't show this error, and how it's shared among the steps is unknown.", "A random 162 steps were searched again on PET-MAD alone, about three times as hard and from another seed. In rev-vdW-DF2 its top was over 0.1 eV lower (about 14% of a typical barrier) in 24, and that much higher in 11. Only 10 of the lower ones were converged saddles that lead to the products, and those were at most 0.5 eV lower.", "As a test of the program alone, VASP made r²SCAN+rVV10 single points on the same structures for 1099 steps of smaller fragments without spin. Its barriers differed from our DFT code's by a mean 0.004 eV (0.6% of their mean size), and by at most 0.03."], "outcome": "The top is a saddle that was converged on DFT's forces, with a negative curvature along its mode. DFT relaxations from its two sides gave the structures before and after it. Those could stop at 0.05 eV/Å, so either may be a shelf and no true minimum.", "top_above_the_reactants_eV": {"r²SCAN+rVV10": 0.71, "optB88-vdW": 0.67, "RPBE": 0.67}, "reaction_energy_eV": {"rev-vdW-DF2": -0.35, "r²SCAN+rVV10": -0.35, "optB88-vdW": -0.32, "RPBE": -0.56, "range": "0.24 eV, 61% of their mean size (0.03 eV without RPBE)", "signs": "agree"}, "rates": {"about": "By transition-state theory, at kT/h over the highest in free energy of the top and the two sides, with no tunnelling, diffusion or count of equivalent paths. Where two fragments meet, a constant is per site, and is to be multiplied by both coverages. The adsorbate's atoms vibrate harmonically on a rigid slab, with imaginary modes and those under 50 cm⁻¹ raised to that, which understates the entropy of what is loosely bound.", "°C": [200, 300, 400], "forward": {"rev-vdW-DF2_zero_point_change_to_the_top_eV": 0.04, "rev-vdW-DF2_prefactor_over_the_top_at_300_°C_per_s": "1.9e+12", "log10_rate_constant_per_s": {"rev-vdW-DF2": [4.7, 6.0, 6.9], "r²SCAN+rVV10": [4.4, 5.7, 6.7], "optB88-vdW": [4.8, 6.1, 7.0], "RPBE": [4.7, 6.1, 7.0], "range": [0.4, 0.4, 0.3], "range_without_RPBE": [0.4, 0.4, 0.3]}}, "backward": {"rev-vdW-DF2_zero_point_change_to_the_top_eV": 0.06, "rev-vdW-DF2_prefactor_over_the_top_at_300_°C_per_s": "8.2e+11", "log10_rate_constant_per_s": {"rev-vdW-DF2": [0.4, 2.3, 3.7], "r²SCAN+rVV10": [0.0, 2.1, 3.5], "optB88-vdW": [0.7, 2.6, 4.0], "RPBE": [-1.8, 0.6, 2.2], "range": [2.5, 2.0, 1.8], "range_without_RPBE": [0.7, 0.5, 0.5]}}}, "in_rev-vdW-DF2": {"apart": {"Ir(CH2CH)(C2H4)(acac)*": "Ir to 4 Ir; C to 1 Ir (×4); O to 1 Ir (×2); C to 2 Ir", "Ir(CH2CH)(C2H4)*": "Ir to 4 Ir; C to 1 Ir (×2)", "acac*": "C to 1 Ir (×2); O to 1 Ir (×2); C to 2 Ir"}, "along_the_path": {"before": {"eV_against_the_top_on_the_structures_mesh": -0.01, "parting_Ir1–O21_Å": 2.29, "bonded": "Ir to 4 Ir; C to 1 Ir (×3); O to 1 Ir (×2); C to 2 Ir"}, "top": {"eV_against_the_top_on_the_structures_mesh": 0.0, "parting_Ir1–O21_Å": 2.43, "bonded": "Ir to 4 Ir; C to 1 Ir (×3); O to 1 Ir (×2); C to 2 Ir"}, "after": {"eV_against_the_top_on_the_structures_mesh": -0.09, "parting_Ir1–O21_Å": 2.87, "bonded": "Ir to 4 Ir; C to 1 Ir (×4); O to 1 Ir (×2)"}}, "at_the_top": {"bonds_to_the_slab_Å": {"Ir1–Ir(s)": [2.77, 2.77, 2.78, 2.87], "C12–Ir(s)": [2.16], "O13–Ir(s)": [2.01], "C14–Ir(s)": [2.37, 2.38], "C16–Ir(s)": [2.12], "O21–Ir(s)": [2.03], "C22–Ir(s)": [2.01]}, "own_bonds_Å": {"Ir1–C2": 2.16, "Ir1–C5": 2.17, "C2–C5": 1.42, "C8–C12": 1.51, "C12–O13": 1.36, "C12–C14": 1.48, "C14–C16": 1.48, "C16–C17": 1.51, "C16–O21": 1.38, "Ir1–C22": 2.1, "Ir1–C24": 2.15, "C22–C24": 1.42}, "bader_charge_e": -0.52, "bader_charges_e": {"Ir1": 0.4, "C2": -0.1, "C5": -0.09, "C8": 0.03, "C12": 0.53, "O13": -0.96, "C14": -0.14, "C16": 0.45, "C17": 0.03, "O21": -0.96, "C22": -0.21, "C24": -0.07}, "work_function_eV": {"clean": 5.81, "with_it": 4.77}, "d_band_centre_of_the_bonded_atoms_when_clean_eV": -2.03, "largest_move_of_a_slab_atom_Å": 0.11, "wavenumbers_cm-1": "13 50 66 88 102 117 134 145 166 188 202 230 237 247 270 284 323 341 362 384 388 397 438 448 463 468 556 568 589 628 709 772 788 795 814 848 888 893 922 937 947 970 976 992 1004 1005 1062 1135 1153 1157 1175 1178 1186 1231 1323 1342 1343 1407 1410 1413 1417 1418 1435 1470 2909 2913 2974 2975 2976 3019 3028 3029 3031 3041 3060 3064 3109 3127", "structure_Å": "Ir1 0.00 0.00 2.06; C2 0.35 0.58 4.11; H3 -0.17 -0.06 4.82; H4 1.42 0.65 4.27; C5 -0.33 1.63 3.44; H6 0.23 2.50 3.07; H7 -1.40 1.80 3.61; C8 3.90 4.99 3.05; H9 5.00 4.98 3.07; H10 3.52 4.77 4.06; H11 3.57 6.00 2.77; C12 3.34 3.98 2.08; O13 1.99 4.03 2.00; C14 4.04 2.68 1.99; H15 5.04 2.69 2.43; C16 3.40 1.34 2.04; C17 3.95 0.34 3.03; H18 5.05 0.31 2.98; H19 3.56 -0.66 2.80; H20 3.65 0.62 4.06; O21 2.01 1.36 1.99; C22 -1.21 -1.72 2.08; H23 -0.77 -2.61 2.54; C24 -1.86 -0.72 2.86; H25 -2.69 -0.14 2.45; H26 -1.86 -0.83 3.96; Ir(s) -1.31 -1.47 0.09; Ir(s) -1.33 1.35 0.05; Ir(s) 1.44 -1.43 0.04; Ir(s) 1.40 1.30 0.05; Ir(s) 4.18 4.09 0.09; Ir(s) 1.41 4.08 0.07; Ir(s) 4.18 1.26 0.08"}}, "notes": ["Whatever has over nine atoms other than H is in a wider cell than the rest. Each energy is taken against its own cell's clean slab."], "doubts": ["Some of these results are doubtful; see the notes after them."], "notes_on_the_results": {"doubts": ["On a rigid slab the saddle has no imaginary mode, so its lowest one is left out of the rates."]}, "run_times": ["a search for a fragment's poses with the learned potential PET-MAD (151 atoms): 1,690 s on 16 vCPUs (AMD EPYC).", "a search for a step's saddles with the learned potential PET-MAD (151 atoms): 2,499 s on 16 vCPUs (Intel Xeon).", "rev-vdW-DF2 search for a saddle and its ends in our DFT code, with the learned potential PET-MAD choosing the steps, 2 runs (151 atoms): 930 to 6,654 s each on 16 vCPUs (AMD EPYC, Intel Xeon).", "rev-vdW-DF2 relaxation of a slab in our DFT code (125 atoms): 186 s on 16 vCPUs (Intel Xeon).", "a run of our DFT code that needed more memory, 2 runs (125 to 151 atoms): 396 to 450 s each on 16 vCPUs (Intel Xeon).", "rev-vdW-DF2 single point on a slab in our DFT code, with a search for lower electronic states, 2 runs (125 to 151 atoms): 460 to 863 s each on 32 vCPUs (AMD EPYC, Intel Xeon).", "r²SCAN+rVV10 single point on a slab in our DFT code, with a search for lower electronic states, 2 runs (125 to 151 atoms): 405 to 1,042 s each on 16 vCPUs (AMD EPYC, Intel Xeon).", "optB88-vdW single point on a slab in our DFT code, with a search for lower electronic states, 2 runs (125 to 151 atoms): 155 to 470 s each on 16 vCPUs (AMD EPYC, Intel Xeon).", "RPBE single point on a slab in our DFT code, with a search for lower electronic states, 2 runs (125 to 151 atoms): 231 to 363 s each on 16 vCPUs (Intel Xeon).", "rev-vdW-DF2 single point on a slab in our DFT code, with a search for lower electronic states (125 atoms): 291 s on 16 vCPUs (Intel Xeon).", "searches for saddles and their ends with a learned potential, and not DFT (151 atoms): 38 s on one shared H100.", "rev-vdW-DF2 force constants of an adsorbate by finite differences in our DFT code, 5 runs (151 atoms): 1,250 to 1,813 s each on 16 vCPUs (AMD EPYC, Intel Xeon)."]}